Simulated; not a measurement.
{"series": "On fluorides and fluorinated surfaces, a metal atom takes 3 dmae in exchange for the surface's halide", "what_changes": "the surface", "about": "These values are gathered from the members' own records, and the series may have further members that aren't given here. A pair of members is compared in the methods that have both. The methods disagree on it if two put it in opposite orders, each by more than any stated margin, and it's otherwise too close to tell if one is within that margin. Signs are counted likewise. A percentage is null where the mean size is within the margin. Agreement between methods doesn't show that they're right.", "quantities": [{"quantity": "the energy to take up the last ligand from its acid, in eV", "methods_and_checks": ["A model of a step in thermal atomic layer etching. Materials and reagents are varied systematically, so this pair needn't be a known or workable etch. Each value is the energy of its equation's right side less the left, so a large positive one is a very unfavourable step. What isn't in square brackets is a gas. Each gas is the one written molecule, though some would condense or form dimers, as those of Al and Ga do strongly. Plane-wave PAW DFT, with no zero-point terms. Learned potentials proposed the structures, r²SCAN+rVV10 converged them, and any other method is a single point on those. RPBE has no dispersion term, so can put a state that dispersion binds, as it does a large adsorbed molecule, far too high. This sort missed our check against the temperatures at which chlorosilanes and TiCl₄ begin to etch fluoride powders, which tests only an order. Over 17 cases, the energy of an atom's whole removal from one flat face in r²SCAN+rVV10 put 28 of 38 like pairs (74%) in the measured order, where the mark was 75% and chance gives 50%. Those cases rest on seven slabs, and no other ligand or sort of surface was tested. With two or more ligands on the atom, one search alone can miss a far lower form. "], "members": [{"member": "GaF₃(01-12) at its fivefold site", "note": "[Ga with 2 dmae] + Hdmae → [Ga with 3 dmae] + HF. With 2 dmae, 1 of the surface's own F has gone to a new site, and that state's energy includes this, on which the methods can differ much. With 3 dmae, 2 of the surface's own F have gone to new sites, and that state's energy includes this, on which the methods can differ much. dmae is 2-dimethylaminoethoxide. By a learned potential, the surface with 2 dmae on its Ga atom and 2 F fewer is metastable by about 0.6 eV. Its own record lists a doubt.", "r²SCAN+rVV10": -0.18, "HSE06-D3(BJ)": 0.0, "rev-vdW-DF2": 0.02, "ωB97M-V": -0.26}, {"member": "HfF₄(100)", "note": "[Hf with 2 dmae] + Hdmae → [Hf with 3 dmae] + HF. dmae is 2-dimethylaminoethoxide. By a learned potential, the surface with 3 dmae on its Hf atom and 3 F fewer is metastable by about 0.6 eV.", "r²SCAN+rVV10": 0.52, "HSE06-D3(BJ)": 0.52, "rev-vdW-DF2": 0.59, "RPBE": 1.56, "ωB97M-V": 0.43}, {"member": "InF₃(01-12)", "note": "[In with 2 dmae] + Hdmae → [In with 3 dmae] + HF. With 2 dmae, 1 of the surface's own F has gone to a new site, and that state's energy includes this, on which the methods can differ much. With 3 dmae, 1 of the surface's own F has gone to a new site, and that state's energy includes this, on which the methods can differ much. dmae is 2-dimethylaminoethoxide. Its own record lists a doubt.", "r²SCAN+rVV10": 0.35, "HSE06-D3(BJ)": 0.3, "rev-vdW-DF2": 0.34, "RPBE": 1.29, "ωB97M-V": 0.26}, {"member": "LaF₃(0001)", "note": "[La with 2 dmae] + Hdmae → [La with 3 dmae] + HF. dmae is 2-dimethylaminoethoxide. Its own record lists a doubt.", "r²SCAN+rVV10": 0.03, "HSE06-D3(BJ)": -0.1, "rev-vdW-DF2": 0.09, "RPBE": 1.27, "ωB97M-V": -0.07}, {"member": "ScF₃(100) at its fivefold site", "note": "[Sc with 2 dmae] + Hdmae → [Sc with 3 dmae] + HF. With 2 dmae, 1 of the surface's own F has gone to a new site, and that state's energy includes this, on which the methods can differ much. With 3 dmae, 2 of the surface's own F have gone to new sites, and that state's energy includes this, on which the methods can differ much. dmae is 2-dimethylaminoethoxide. By a learned potential, the surface with 2 dmae on its Sc atom and 2 F fewer is metastable by about 0.3 eV. Its own record lists a doubt.", "r²SCAN+rVV10": -0.35, "HSE06-D3(BJ)": -0.27, "rev-vdW-DF2": -0.16, "RPBE": 1.18, "ωB97M-V": -0.39}, {"member": "SnF₄(001)", "note": "[Sn with 2 dmae] + Hdmae → [Sn with 3 dmae] + HF. dmae is 2-dimethylaminoethoxide. By a learned potential, the surface with 3 dmae on its Sn atom and 3 F fewer is metastable by about 0.3 eV.", "r²SCAN+rVV10": 0.03, "HSE06-D3(BJ)": -0.03, "rev-vdW-DF2": 0.0, "ωB97M-V": -0.07}, {"member": "fluorinated bixbyite In₂O₃(111), with 3.4 F per nm²", "note": "[In with 2 dmae] + Hdmae → [In with 3 dmae] + HF. With 2 dmae, 2 of the surface's own F have gone to new sites, and that state's energy includes this, on which the methods can differ much. With 3 dmae, 3 of the surface's own F have gone to new sites, and that state's energy includes this, on which the methods can differ much. dmae is 2-dimethylaminoethoxide. By a learned potential, the surface with 3 dmae on its In atom and 3 F fewer is metastable by about 0.7 eV.", "r²SCAN+rVV10": 0.13, "HSE06-D3(BJ)": -0.03, "ωB97M-V": 0.03}, {"member": "fluorinated monoclinic HfO₂(-111), with 18.3 F per nm²", "note": "[Hf with 2 dmae] + Hdmae → [Hf with 3 dmae] + HF. It starts from a rebuilt surface, 1.19 eV below the prepared one in r²SCAN+rVV10, in which the Hf atom has already come out onto the surface, 6.3 Å from its site, and has 6 F as neighbours. An O and an F have also traded sites 8 Å from that atom, which gives 0.2 eV of that gain. With 2 dmae, 1 of the surface's own O has changed site. That state's energy includes this, on which the methods can differ much. With 2 dmae, the Hf atom has moved 6.5 Å from its place in the rebuilt surface. With 3 dmae, 1 of the surface's own O has changed site. That state's energy includes this, on which the methods can differ much. With 3 dmae, the Hf atom has moved 6.5 Å from its place in the rebuilt surface. dmae is 2-dimethylaminoethoxide. The whole face can rebuild to a lower form. Its own record lists a doubt.", "r²SCAN+rVV10": 0.2, "HSE06-D3(BJ)": 0.09, "rev-vdW-DF2": 0.18, "RPBE": 0.94, "ωB97M-V": 0.09}, {"member": "fluorinated monoclinic ZrO₂(-111), with 18.0 F per nm²", "note": "[Zr with 2 dmae] + Hdmae → [Zr with 3 dmae] + HF. It starts from a rebuilt surface, 0.85 eV below the prepared one in r²SCAN+rVV10, in which the Zr atom has already come out onto the surface, 6.4 Å from its site, and has 6 F as neighbours. An O and an F have also traded sites 8 Å from that atom, which gives 0.2 eV of that gain. With 2 dmae, 1 of the surface's own O has changed site. That state's energy includes this, on which the methods can differ much. With 2 dmae, the Zr atom has moved 6.6 Å from its place in the rebuilt surface. With 3 dmae, 1 of the surface's own O has changed site. That state's energy includes this, on which the methods can differ much. With 3 dmae, the Zr atom has moved 6.6 Å from its place in the rebuilt surface. dmae is 2-dimethylaminoethoxide. The whole face can rebuild to a lower form. Its own record lists a doubt.", "r²SCAN+rVV10": 0.18, "HSE06-D3(BJ)": 0.05, "rev-vdW-DF2": 0.17, "ωB97M-V": 0.08}, {"member": "fluorinated rutile SnO₂(110), with 9.3 F per nm²", "note": "[Sn with 2 dmae] + Hdmae → [Sn with 3 dmae] + HF. With 2 dmae, 2 of the surface's own O have changed site. That state's energy includes this, on which the methods can differ much. With 2 dmae, the Sn atom has moved 3.8 Å from its site, and is already partly removed. With 3 dmae, 2 of the surface's own O have changed site. That state's energy includes this, on which the methods can differ much. With 3 dmae, the Sn atom has moved 4.3 Å from its site, and is already partly removed. dmae is 2-dimethylaminoethoxide. By a learned potential, the surface with 2 dmae on its Sn atom and 2 F fewer is metastable by about 2.8 eV. Its own record lists a doubt.", "r²SCAN+rVV10": -0.14, "HSE06-D3(BJ)": -0.12, "rev-vdW-DF2": -0.13, "RPBE": 1.0, "ωB97M-V": -0.25}, {"member": "fluorinated α-Al₂O₃(0001), with 10.2 F per nm²", "note": "[Al with 2 dmae] + Hdmae → [Al with 3 dmae] + HF. It starts from a rebuilt surface, 0.97 eV below the prepared one in r²SCAN+rVV10, in which the Al atom has moved 5.5 Å and has 3 F and 3 O as neighbours. With 3 dmae, 1 of the surface's own F has gone to a new site, and that state's energy includes this, on which the methods can differ much. dmae is 2-dimethylaminoethoxide. Its own record lists a doubt.", "r²SCAN+rVV10": -0.03, "HSE06-D3(BJ)": -0.03, "rev-vdW-DF2": 0.12, "RPBE": 1.58, "ωB97M-V": -0.19}, {"member": "fluorinated α-Al₂O₃(0001), with 15.3 F per nm²", "note": "[Al with 2 dmae] + Hdmae → [Al with 3 dmae] + HF. dmae is 2-dimethylaminoethoxide. By a learned potential, the surface with 3 dmae on its Al atom and 3 F fewer is metastable by about 0.5 eV. Its own record lists a doubt.", "HSE06-D3(BJ)": 0.54, "rev-vdW-DF2": 0.65, "RPBE": 2.0, "ωB97M-V": 0.44}, {"member": "fluorinated β-Ga₂O₃(010), with 11.6 F per nm²", "note": "[Ga with 2 dmae] + Hdmae → [Ga with 3 dmae] + HF. dmae is 2-dimethylaminoethoxide. By a learned potential, the surface with 2 dmae on its Ga atom and 2 F fewer is metastable by about 0.2 eV. The whole face can rebuild to a lower form. Its own record lists a doubt.", "r²SCAN+rVV10": -0.34, "HSE06-D3(BJ)": -0.17, "rev-vdW-DF2": -0.16, "RPBE": 1.46, "ωB97M-V": -0.47}, {"member": "α-AlF₃(01-12) at its fivefold site", "note": "[Al with 2 dmae] + Hdmae → [Al with 3 dmae] + HF. With 2 dmae, 1 of the surface's own F has gone to a new site, and that state's energy includes this, on which the methods can differ much. With 3 dmae, 2 of the surface's own F have gone to new sites, and that state's energy includes this, on which the methods can differ much. dmae is 2-dimethylaminoethoxide. By a learned potential, the surface with 3 dmae on its Al atom and 3 F fewer is metastable by about 0.9 eV. Its own record lists a doubt.", "HSE06-D3(BJ)": 0.47, "rev-vdW-DF2": 0.53, "RPBE": 2.24, "ωB97M-V": 0.21}, {"member": "α-AlF₃(01-12) at its sixfold site", "note": "[Al with 2 dmae] + Hdmae → [Al with 3 dmae] + HF. With 2 dmae, 1 of the surface's own F has gone to a new site, and that state's energy includes this, on which the methods can differ much. With 3 dmae, 1 of the surface's own F has gone to a new site, and that state's energy includes this, on which the methods can differ much. dmae is 2-dimethylaminoethoxide. By a learned potential, the surface with 3 dmae on its Al atom and 3 F fewer is metastable by about 0.6 eV.", "r²SCAN+rVV10": 0.56, "HSE06-D3(BJ)": 0.55, "rev-vdW-DF2": 0.64, "RPBE": 1.71, "ωB97M-V": 0.47}, {"member": "α-AlF₃(01-12) with one added AlF₃ unit", "note": "[Al with 2 dmae] + Hdmae → [Al with 3 dmae] + HF. dmae is 2-dimethylaminoethoxide.", "r²SCAN+rVV10": 0.0, "HSE06-D3(BJ)": -0.05, "rev-vdW-DF2": 0.01, "RPBE": 0.83, "ωB97M-V": -0.11}, {"member": "β-ZrF₄(100)", "note": "[Zr with 2 dmae] + Hdmae → [Zr with 3 dmae] + HF. dmae is 2-dimethylaminoethoxide.", "r²SCAN+rVV10": 0.48, "HSE06-D3(BJ)": 0.47, "rev-vdW-DF2": 0.54}, {"member": "β-ZrF₄(100) with one added ZrF₄ unit", "note": "[Zr with 2 dmae] + Hdmae → [Zr with 3 dmae] + HF. It starts from a rebuilt surface, 0.06 eV below the prepared one in r²SCAN+rVV10, in which the Zr atom has 6 F as neighbours. HSE06-D3(BJ), rev-vdW-DF2 and above all RPBE put the prepared surface below the rebuilt one, which shifts their values wherever only one side is rebuilt. With 2 dmae, the Zr atom has moved 2.6 Å from its place in the rebuilt surface, and is already partly removed. With 2 dmae, a ligand is mainly bonded to a neighbouring Zr atom. With 3 dmae, the Zr atom has moved 2.8 Å from its place in the rebuilt surface, and is already partly removed. With 3 dmae, a ligand is mainly bonded to a neighbouring Zr atom. dmae is 2-dimethylaminoethoxide.", "r²SCAN+rVV10": -0.2, "HSE06-D3(BJ)": -0.09, "rev-vdW-DF2": 0.03, "RPBE": 1.6, "ωB97M-V": -0.29}]}, {"quantity": "the energy for the atom to leave with its ligands, in eV", "methods_and_checks": ["A model of a step in thermal atomic layer etching. Materials and reagents are varied systematically, so this pair needn't be a known or workable etch. Each value is the energy of its equation's right side less the left, so a large positive one is a very unfavourable step. What isn't in square brackets is a gas. Each gas is the one written molecule, though some would condense or form dimers, as those of Al and Ga do strongly. Plane-wave PAW DFT, with no zero-point terms. Learned potentials proposed the structures, r²SCAN+rVV10 converged them, and any other method is a single point on those. RPBE has no dispersion term, so can put a state that dispersion binds, as it does a large adsorbed molecule, far too high. This sort missed our check against the temperatures at which chlorosilanes and TiCl₄ begin to etch fluoride powders, which tests only an order. Over 17 cases, the energy of an atom's whole removal from one flat face in r²SCAN+rVV10 put 28 of 38 like pairs (74%) in the measured order, where the mark was 75% and chance gives 50%. Those cases rest on seven slabs, and no other ligand or sort of surface was tested. With two or more ligands on the atom, one search alone can miss a far lower form. "], "members": [{"member": "GaF₃(01-12) at its fivefold site", "note": "[Ga with 3 dmae] → [vacancy] + Ga(dmae)₃. With 3 dmae, 2 of the surface's own F have gone to new sites, and that state's energy includes this, on which the methods can differ much. By a learned potential, the surface with 3 dmae on its Ga atom and 3 F fewer is metastable by about 0.3 eV. In r²SCAN+rVV10 the vacancy can heal by 1.1 eV. Its own record lists a doubt.", "r²SCAN+rVV10": 6.78, "HSE06-D3(BJ)": 5.83, "rev-vdW-DF2": 5.35, "ωB97M-V": 6.71}, {"member": "HfF₄(100)", "note": "[Hf with 3 dmae] → [vacancy] + HfF(dmae)₃. By a learned potential, the surface with 3 dmae on its Hf atom and 3 F fewer is metastable by about 0.6 eV.", "r²SCAN+rVV10": 4.49, "HSE06-D3(BJ)": 4.06, "rev-vdW-DF2": 3.27, "RPBE": -0.46, "ωB97M-V": 4.64}, {"member": "InF₃(01-12)", "note": "[In with 3 dmae] → [vacancy] + In(dmae)₃. With 3 dmae, 1 of the surface's own F has gone to a new site, and that state's energy includes this, on which the methods can differ much. Its own record lists a doubt.", "r²SCAN+rVV10": 4.84, "HSE06-D3(BJ)": 4.55, "rev-vdW-DF2": 3.94, "RPBE": 0.76, "ωB97M-V": 4.85}, {"member": "LaF₃(0001)", "note": "[La with 3 dmae] → [vacancy] + La(dmae)₃. Its own record lists a doubt.", "r²SCAN+rVV10": 7.23, "HSE06-D3(BJ)": 7.08, "rev-vdW-DF2": 6.14, "RPBE": 1.72, "ωB97M-V": 7.63}, {"member": "ScF₃(100) at its fivefold site", "note": "[Sc with 3 dmae] → [vacancy] + Sc(dmae)₃. With 3 dmae, 2 of the surface's own F have gone to new sites, and that state's energy includes this, on which the methods can differ much. In r²SCAN+rVV10 the vacancy can heal by 0.5 eV. Its own record lists a doubt.", "r²SCAN+rVV10": 6.54, "HSE06-D3(BJ)": 6.9, "rev-vdW-DF2": 5.94, "RPBE": 3.6, "ωB97M-V": 6.72}, {"member": "SnF₄(001)", "note": "[Sn with 3 dmae] → [vacancy] + SnF(dmae)₃. By a learned potential, the surface with 3 dmae on its Sn atom and 3 F fewer is metastable by about 0.3 eV.", "r²SCAN+rVV10": 5.64, "HSE06-D3(BJ)": 4.84, "rev-vdW-DF2": 4.8, "RPBE": 1.24, "ωB97M-V": 5.55}, {"member": "fluorinated bixbyite In₂O₃(111), with 3.4 F per nm²", "note": "[In with 3 dmae] → [vacancy] + In(dmae)₃. With 3 dmae, 3 of the surface's own F have gone to new sites, and that state's energy includes this, on which the methods can differ much. By a learned potential, the surface with 3 dmae on its In atom and 3 F fewer is metastable by about 0.7 eV.", "r²SCAN+rVV10": 6.69, "HSE06-D3(BJ)": 6.63, "rev-vdW-DF2": 5.29, "ωB97M-V": 6.96}, {"member": "fluorinated monoclinic HfO₂(-111), with 18.3 F per nm²", "note": "[Hf with 3 dmae] → [vacancy] + HfF(dmae)₃. It starts from a rebuilt surface, 1.19 eV below the prepared one in r²SCAN+rVV10, in which the Hf atom has already come out onto the surface, 6.3 Å from its site, and has 6 F as neighbours. An O and an F have also traded sites 8 Å from that atom, which gives 0.2 eV of that gain. With 3 dmae, 1 of the surface's own O has changed site. That state's energy includes this, on which the methods can differ much. With 3 dmae, the Hf atom has moved 6.5 Å from its place in the rebuilt surface. The whole face can rebuild to a lower form. Its own record lists a doubt.", "r²SCAN+rVV10": 4.18, "HSE06-D3(BJ)": 4.07, "rev-vdW-DF2": 3.24, "ωB97M-V": 4.53}, {"member": "fluorinated monoclinic ZrO₂(-111), with 18.0 F per nm²", "note": "[Zr with 3 dmae] → [vacancy] + ZrF(dmae)₃. It starts from a rebuilt surface, 0.85 eV below the prepared one in r²SCAN+rVV10, in which the Zr atom has already come out onto the surface, 6.4 Å from its site, and has 6 F as neighbours. An O and an F have also traded sites 8 Å from that atom, which gives 0.2 eV of that gain. With 3 dmae, 1 of the surface's own O has changed site. That state's energy includes this, on which the methods can differ much. With 3 dmae, the Zr atom has moved 6.6 Å from its place in the rebuilt surface. The whole face can rebuild to a lower form. Its own record lists a doubt.", "r²SCAN+rVV10": 4.17, "HSE06-D3(BJ)": 4.19, "rev-vdW-DF2": 3.33, "RPBE": -0.43, "ωB97M-V": 4.52}, {"member": "fluorinated rutile SnO₂(110), with 9.3 F per nm²", "note": "[Sn with 3 dmae] → [vacancy] + SnF(dmae)₃. With 3 dmae, 2 of the surface's own O have changed site. That state's energy includes this, on which the methods can differ much. With 3 dmae, the Sn atom has moved 4.3 Å from its site, and is already partly removed. By a learned potential, the surface with 3 dmae on its Sn atom and 3 F fewer is metastable by about 1.9 eV. Its own record lists a doubt.", "r²SCAN+rVV10": 4.82, "HSE06-D3(BJ)": 4.72, "rev-vdW-DF2": 3.91, "RPBE": 0.34, "ωB97M-V": 5.09}, {"member": "fluorinated α-Al₂O₃(0001), with 10.2 F per nm²", "note": "[Al with 3 dmae] → [vacancy] + Al(dmae)₃. It starts from a rebuilt surface, 0.97 eV below the prepared one in r²SCAN+rVV10, in which the Al atom has moved 5.5 Å and has 3 F and 3 O as neighbours. With 3 dmae, 1 of the surface's own F has gone to a new site, and that state's energy includes this, on which the methods can differ much. Its own record lists a doubt.", "r²SCAN+rVV10": 6.97, "HSE06-D3(BJ)": 6.98, "rev-vdW-DF2": 6.12, "RPBE": 2.28, "ωB97M-V": 7.18}, {"member": "fluorinated α-Al₂O₃(0001), with 15.3 F per nm²", "note": "[Al with 3 dmae] → [vacancy] + Al(dmae)₃. By a learned potential, the surface with 3 dmae on its Al atom and 3 F fewer is metastable by about 0.5 eV. Its own record lists a doubt.", "r²SCAN+rVV10": 3.37, "HSE06-D3(BJ)": 3.48, "rev-vdW-DF2": 2.66, "RPBE": -0.93, "ωB97M-V": 3.61}, {"member": "fluorinated β-Ga₂O₃(010), with 11.6 F per nm²", "note": "[Ga with 3 dmae] → [vacancy] + Ga(dmae)₃. By a learned potential, the surface with 3 dmae on its Ga atom and 3 F fewer is metastable by about 0.2 eV. In r²SCAN+rVV10 the vacancy can heal by 1.2 eV. The whole face can rebuild to a lower form. Its own record lists a doubt.", "r²SCAN+rVV10": 6.83, "HSE06-D3(BJ)": 6.14, "rev-vdW-DF2": 5.56, "RPBE": 0.88, "ωB97M-V": 7.0}, {"member": "α-AlF₃(01-12) at its fivefold site", "note": "[Al with 3 dmae] → [vacancy] + Al(dmae)₃. With 3 dmae, 2 of the surface's own F have gone to new sites, and that state's energy includes this, on which the methods can differ much. By a learned potential, the surface with 3 dmae on its Al atom and 3 F fewer is metastable by about 0.9 eV. In r²SCAN+rVV10 the vacancy can heal by 0.7 eV. Its own record lists a doubt.", "r²SCAN+rVV10": 6.73, "HSE06-D3(BJ)": 5.93, "rev-vdW-DF2": 5.41, "RPBE": 0.59, "ωB97M-V": 6.7}, {"member": "α-AlF₃(01-12) at its sixfold site", "note": "[Al with 3 dmae] → [vacancy] + Al(dmae)₃. With 3 dmae, 1 of the surface's own F has gone to a new site, and that state's energy includes this, on which the methods can differ much. By a learned potential, the surface with 3 dmae on its Al atom and 3 F fewer is metastable by about 0.6 eV. In r²SCAN+rVV10 the vacancy can heal by 0.8 eV.", "r²SCAN+rVV10": 6.53, "HSE06-D3(BJ)": 5.86, "rev-vdW-DF2": 5.34, "RPBE": 1.23, "ωB97M-V": 6.49}, {"member": "α-AlF₃(01-12) with one added AlF₃ unit", "note": "[Al with 3 dmae] → [vacancy] + Al(dmae)₃.", "r²SCAN+rVV10": 5.18, "HSE06-D3(BJ)": 4.68, "rev-vdW-DF2": 4.22, "ωB97M-V": 5.18}, {"member": "β-ZrF₄(100)", "note": "[Zr with 3 dmae] → [vacancy] + ZrF(dmae)₃.", "r²SCAN+rVV10": 4.37, "HSE06-D3(BJ)": 4.02, "rev-vdW-DF2": 3.25, "RPBE": -0.44, "ωB97M-V": 4.49}, {"member": "β-ZrF₄(100) with one added ZrF₄ unit", "note": "[Zr with 3 dmae] → [vacancy] + ZrF(dmae)₃. It starts from a rebuilt surface, 0.06 eV below the prepared one in r²SCAN+rVV10, in which the Zr atom has 6 F as neighbours. HSE06-D3(BJ), rev-vdW-DF2 and above all RPBE put the prepared surface below the rebuilt one, which shifts their values wherever only one side is rebuilt. With 3 dmae, the Zr atom has moved 2.8 Å from its place in the rebuilt surface, and is already partly removed. With 3 dmae, a ligand is mainly bonded to a neighbouring Zr atom.", "r²SCAN+rVV10": 4.05, "HSE06-D3(BJ)": 3.58, "rev-vdW-DF2": 3.04, "RPBE": -0.67, "ωB97M-V": 4.12}]}, {"quantity": "the energy of the whole removal from this site, in eV", "methods_and_checks": ["A model of a step in thermal atomic layer etching. Materials and reagents are varied systematically, so this pair needn't be a known or workable etch. Each value is the energy of its equation's right side less the left, so a large positive one is a very unfavourable step. What isn't in square brackets is a gas. Each gas is the one written molecule, though some would condense or form dimers, as those of Al and Ga do strongly. Plane-wave PAW DFT, with no zero-point terms. Learned potentials proposed the structures, r²SCAN+rVV10 converged them, and any other method is a single point on those. RPBE has no dispersion term, so can put a state that dispersion binds, as it does a large adsorbed molecule, far too high. This sort missed our check against the temperatures at which chlorosilanes and TiCl₄ begin to etch fluoride powders, which tests only an order. Over 17 cases, the energy of an atom's whole removal from one flat face in r²SCAN+rVV10 put 28 of 38 like pairs (74%) in the measured order, where the mark was 75% and chance gives 50%. Those cases rest on seven slabs, and no other ligand or sort of surface was tested. With two or more ligands on the atom, one search alone can miss a far lower form. "], "members": [{"member": "GaF₃(01-12) at its fivefold site", "note": "[surface] + 3 Hdmae → [vacancy] + Ga(dmae)₃ + 3 HF. In r²SCAN+rVV10 the vacancy can heal by 1.1 eV. Its own record lists a doubt.", "r²SCAN+rVV10": 3.97, "HSE06-D3(BJ)": 3.56, "rev-vdW-DF2": 3.12, "RPBE": 2.8, "ωB97M-V": 3.74}, {"member": "HfF₄(100)", "note": "[surface] + 3 Hdmae → [vacancy] + HfF(dmae)₃ + 3 HF.", "r²SCAN+rVV10": 3.48, "HSE06-D3(BJ)": 3.24, "rev-vdW-DF2": 2.77, "RPBE": 2.42, "ωB97M-V": 3.38}, {"member": "InF₃(01-12)", "note": "[surface] + 3 Hdmae → [vacancy] + In(dmae)₃ + 3 HF. Its own record lists a doubt.", "r²SCAN+rVV10": 3.91, "HSE06-D3(BJ)": 3.62, "rev-vdW-DF2": 3.11, "RPBE": 3.1, "ωB97M-V": 3.73}, {"member": "LaF₃(0001)", "note": "[surface] + 3 Hdmae → [vacancy] + La(dmae)₃ + 3 HF. Its own record lists a doubt.", "r²SCAN+rVV10": 6.87, "HSE06-D3(BJ)": 6.38, "rev-vdW-DF2": 5.94, "RPBE": 4.68, "ωB97M-V": 6.98}, {"member": "ScF₃(100) at its fivefold site", "note": "[surface] + 3 Hdmae → [vacancy] + Sc(dmae)₃ + 3 HF. In r²SCAN+rVV10 the vacancy can heal by 0.5 eV. Its own record lists a doubt.", "r²SCAN+rVV10": 4.91, "HSE06-D3(BJ)": 5.48, "rev-vdW-DF2": 4.81, "RPBE": 5.88, "ωB97M-V": 4.91}, {"member": "SnF₄(001)", "note": "[surface] + 3 Hdmae → [vacancy] + SnF(dmae)₃ + 3 HF.", "r²SCAN+rVV10": 3.75, "HSE06-D3(BJ)": 3.39, "rev-vdW-DF2": 2.63, "RPBE": 2.16, "ωB97M-V": 3.48}, {"member": "fluorinated bixbyite In₂O₃(111), with 3.4 F per nm²", "note": "[surface] + 3 Hdmae → [vacancy] + In(dmae)₃ + 3 HF.", "r²SCAN+rVV10": 5.7, "HSE06-D3(BJ)": 5.38, "rev-vdW-DF2": 4.81, "RPBE": 4.48, "ωB97M-V": 5.74}, {"member": "fluorinated monoclinic HfO₂(-111), with 18.3 F per nm²", "note": "[surface] + 3 Hdmae → [vacancy] + HfF(dmae)₃ + 3 HF. It starts from a rebuilt surface, 1.19 eV below the prepared one in r²SCAN+rVV10, in which the Hf atom has already come out onto the surface, 6.3 Å from its site, and has 6 F as neighbours. An O and an F have also traded sites 8 Å from that atom, which gives 0.2 eV of that gain. The whole face can rebuild to a lower form. Its own record lists a doubt.", "r²SCAN+rVV10": 2.62, "HSE06-D3(BJ)": 2.6, "rev-vdW-DF2": 2.26, "RPBE": 2.65, "ωB97M-V": 2.56}, {"member": "fluorinated monoclinic ZrO₂(-111), with 18.0 F per nm²", "note": "[surface] + 3 Hdmae → [vacancy] + ZrF(dmae)₃ + 3 HF. It starts from a rebuilt surface, 0.85 eV below the prepared one in r²SCAN+rVV10, in which the Zr atom has already come out onto the surface, 6.4 Å from its site, and has 6 F as neighbours. An O and an F have also traded sites 8 Å from that atom, which gives 0.2 eV of that gain. The whole face can rebuild to a lower form. Its own record lists a doubt.", "r²SCAN+rVV10": 2.7, "HSE06-D3(BJ)": 2.64, "rev-vdW-DF2": 2.34, "RPBE": 2.69, "ωB97M-V": 2.63}, {"member": "fluorinated rutile SnO₂(110), with 9.3 F per nm²", "note": "[surface] + 3 Hdmae → [vacancy] + SnF(dmae)₃ + 3 HF. Its own record lists a doubt.", "r²SCAN+rVV10": 5.14, "HSE06-D3(BJ)": 5.08, "rev-vdW-DF2": 4.04, "RPBE": 3.36, "ωB97M-V": 5.16}, {"member": "fluorinated α-Al₂O₃(0001), with 10.2 F per nm²", "note": "[surface] + 3 Hdmae → [vacancy] + Al(dmae)₃ + 3 HF. It starts from a rebuilt surface, 0.97 eV below the prepared one in r²SCAN+rVV10, in which the Al atom has moved 5.5 Å and has 3 F and 3 O as neighbours. Its own record lists a doubt.", "r²SCAN+rVV10": 4.22, "HSE06-D3(BJ)": 4.09, "rev-vdW-DF2": 3.8, "RPBE": 3.81, "ωB97M-V": 4.0}, {"member": "fluorinated α-Al₂O₃(0001), with 15.3 F per nm²", "note": "[surface] + 3 Hdmae → [vacancy] + Al(dmae)₃ + 3 HF. Its own record lists a doubt.", "r²SCAN+rVV10": 4.62, "HSE06-D3(BJ)": 4.4, "rev-vdW-DF2": 3.92, "RPBE": 3.4, "ωB97M-V": 4.36}, {"member": "fluorinated β-Ga₂O₃(010), with 11.6 F per nm²", "note": "[surface] + 3 Hdmae → [vacancy] + Ga(dmae)₃ + 3 HF. In r²SCAN+rVV10 the vacancy can heal by 1.2 eV. The whole face can rebuild to a lower form. Its own record lists a doubt.", "r²SCAN+rVV10": 4.18, "HSE06-D3(BJ)": 3.68, "rev-vdW-DF2": 3.37, "RPBE": 2.73, "ωB97M-V": 4.09}, {"member": "α-AlF₃(01-12) at its fivefold site", "note": "[surface] + 3 Hdmae → [vacancy] + Al(dmae)₃ + 3 HF. In r²SCAN+rVV10 the vacancy can heal by 0.7 eV. Its own record lists a doubt.", "r²SCAN+rVV10": 5.46, "HSE06-D3(BJ)": 5.03, "rev-vdW-DF2": 4.67, "RPBE": 4.19, "ωB97M-V": 5.16}, {"member": "α-AlF₃(01-12) at its sixfold site", "note": "[surface] + 3 Hdmae → [vacancy] + Al(dmae)₃ + 3 HF. In r²SCAN+rVV10 the vacancy can heal by 0.8 eV.", "r²SCAN+rVV10": 5.53, "HSE06-D3(BJ)": 5.1, "rev-vdW-DF2": 4.73, "RPBE": 4.27, "ωB97M-V": 5.22}, {"member": "α-AlF₃(01-12) with one added AlF₃ unit", "note": "[surface] + 3 Hdmae → [vacancy] + Al(dmae)₃ + 3 HF.", "r²SCAN+rVV10": 3.28, "HSE06-D3(BJ)": 2.99, "rev-vdW-DF2": 2.77, "RPBE": 2.77, "ωB97M-V": 3.01}, {"member": "β-ZrF₄(100)", "note": "[surface] + 3 Hdmae → [vacancy] + ZrF(dmae)₃ + 3 HF.", "r²SCAN+rVV10": 3.49, "HSE06-D3(BJ)": 3.28, "rev-vdW-DF2": 2.8, "RPBE": 2.45, "ωB97M-V": 3.42}, {"member": "β-ZrF₄(100) with one added ZrF₄ unit", "note": "[surface] + 3 Hdmae → [vacancy] + ZrF(dmae)₃ + 3 HF. It starts from a rebuilt surface, 0.06 eV below the prepared one in r²SCAN+rVV10, in which the Zr atom has 6 F as neighbours. HSE06-D3(BJ), rev-vdW-DF2 and above all RPBE put the prepared surface below the rebuilt one, which shifts their values wherever only one side is rebuilt.", "r²SCAN+rVV10": 2.14, "HSE06-D3(BJ)": 1.72, "rev-vdW-DF2": 1.45, "ωB97M-V": 2.04}]}, {"quantity": "the energy of the whole removal from the bulk crystal, in eV", "methods_and_checks": ["A model of a step in thermal atomic layer etching. Materials and reagents are varied systematically, so this pair needn't be a known or workable etch. Each value is the energy of its equation's right side less the left, so a large positive one is a very unfavourable step. What isn't in square brackets is a gas. Each gas is the one written molecule, though some would condense or form dimers, as those of Al and Ga do strongly. Plane-wave PAW DFT, with no zero-point terms. Learned potentials proposed the structures, r²SCAN+rVV10 converged them, and any other method is a single point on those. RPBE has no dispersion term, so can put a state that dispersion binds, as it does a large adsorbed molecule, far too high. This sort missed our check against the temperatures at which chlorosilanes and TiCl₄ begin to etch fluoride powders, which tests only an order. Over 17 cases, the energy of an atom's whole removal from one flat face in r²SCAN+rVV10 put 28 of 38 like pairs (74%) in the measured order, where the mark was 75% and chance gives 50%. Those cases rest on seven slabs, and no other ligand or sort of surface was tested. With two or more ligands on the atom, one search alone can miss a far lower form. "], "members": [{"member": "GaF₃(01-12) at its fivefold site", "note": "[Ga's share of the crystal] + 3 Hdmae → Ga(dmae)₃ + 3 HF. It doesn't depend on the face. Its own record lists a doubt.", "r²SCAN+rVV10": 2.14, "HSE06-D3(BJ)": 1.86, "rev-vdW-DF2": 1.6, "RPBE": 1.66, "ωB97M-V": 1.94}, {"member": "HfF₄(100)", "note": "[Hf's share of the crystal] + 3 Hdmae → HfF(dmae)₃ + 3 HF. It doesn't depend on the face.", "r²SCAN+rVV10": 2.56, "HSE06-D3(BJ)": 2.39, "rev-vdW-DF2": 2.05, "RPBE": 2.1, "ωB97M-V": 2.47}, {"member": "InF₃(01-12)", "note": "[In's share of the crystal] + 3 Hdmae → In(dmae)₃ + 3 HF. It doesn't depend on the face. Its own record lists a doubt.", "r²SCAN+rVV10": 2.72, "HSE06-D3(BJ)": 2.54, "rev-vdW-DF2": 2.2, "RPBE": 2.55, "ωB97M-V": 2.57}, {"member": "LaF₃(0001)", "note": "[La's share of the crystal] + 3 Hdmae → La(dmae)₃ + 3 HF. It doesn't depend on the face. Its own record lists a doubt.", "r²SCAN+rVV10": 5.14, "HSE06-D3(BJ)": 4.91, "rev-vdW-DF2": 4.55, "RPBE": 4.02, "ωB97M-V": 5.21}, {"member": "ScF₃(100) at its fivefold site", "note": "[Sc's share of the crystal] + 3 Hdmae → Sc(dmae)₃ + 3 HF. It doesn't depend on the face. Its own record lists a doubt.", "r²SCAN+rVV10": 3.63, "HSE06-D3(BJ)": 3.64, "rev-vdW-DF2": 3.3, "RPBE": 3.79, "ωB97M-V": 3.6}, {"member": "SnF₄(001)", "note": "[Sn's share of the crystal] + 3 Hdmae → SnF(dmae)₃ + 3 HF. It doesn't depend on the face.", "r²SCAN+rVV10": 1.32, "HSE06-D3(BJ)": 1.09, "rev-vdW-DF2": 0.81, "RPBE": 0.98, "ωB97M-V": 1.14}, {"member": "α-AlF₃(01-12) at its fivefold site", "note": "[Al's share of the crystal] + 3 Hdmae → Al(dmae)₃ + 3 HF. It doesn't depend on the face. Its own record lists a doubt.", "r²SCAN+rVV10": 3.2, "HSE06-D3(BJ)": 2.94, "rev-vdW-DF2": 2.74, "RPBE": 2.77, "ωB97M-V": 2.95}, {"member": "α-AlF₃(01-12) at its sixfold site", "note": "[Al's share of the crystal] + 3 Hdmae → Al(dmae)₃ + 3 HF. It doesn't depend on the face.", "r²SCAN+rVV10": 3.2, "HSE06-D3(BJ)": 2.94, "rev-vdW-DF2": 2.74, "RPBE": 2.77, "ωB97M-V": 2.95}, {"member": "α-AlF₃(01-12) with one added AlF₃ unit", "note": "[Al's share of the crystal] + 3 Hdmae → Al(dmae)₃ + 3 HF. It doesn't depend on the face.", "r²SCAN+rVV10": 3.2, "HSE06-D3(BJ)": 2.94, "rev-vdW-DF2": 2.74, "RPBE": 2.77, "ωB97M-V": 2.95}, {"member": "β-ZrF₄(100)", "note": "[Zr's share of the crystal] + 3 Hdmae → ZrF(dmae)₃ + 3 HF. It doesn't depend on the face.", "r²SCAN+rVV10": 2.63, "HSE06-D3(BJ)": 2.47, "rev-vdW-DF2": 2.13, "RPBE": 2.17, "ωB97M-V": 2.54}, {"member": "β-ZrF₄(100) with one added ZrF₄ unit", "note": "[Zr's share of the crystal] + 3 Hdmae → ZrF(dmae)₃ + 3 HF. It doesn't depend on the face.", "r²SCAN+rVV10": 2.63, "HSE06-D3(BJ)": 2.47, "rev-vdW-DF2": 2.13, "RPBE": 2.17, "ωB97M-V": 2.54}], "agreement": {"margin": 0.03, "all methods but RPBE": {"on_each_member's_sign": {"agree": 11, "disagree": 0}, "on_each_pair's_order": {"agree": 49, "disagree": 0, "too_close_to_tell": 6}}, "all methods": {"on_each_member's_sign": {"agree": 11, "disagree": 0}, "on_each_pair's_order": {"agree": 49, "disagree": 0, "too_close_to_tell": 6}}, "HSE06-D3(BJ) against r²SCAN+rVV10": {"on_each_member's_sign": {"agree": 11, "disagree": 0}, "on_each_pair's_order": {"agree": 51, "disagree": 0, "too_close_to_tell": 4}, "mean_difference": -0.198, "mean_absolute_difference_as_percent_of_the_mean_size": 6.8, "mean_absolute_difference_in_changes_between_members_as_percent_of_their_mean_size": 8.3}, "rev-vdW-DF2 against r²SCAN+rVV10": {"on_each_member's_sign": {"agree": 11, "disagree": 0}, "on_each_pair's_order": {"agree": 51, "disagree": 0, "too_close_to_tell": 4}, "mean_difference": -0.489, "mean_absolute_difference_as_percent_of_the_mean_size": 16.6, "mean_absolute_difference_in_changes_between_members_as_percent_of_their_mean_size": 6.7}, "ωB97M-V against r²SCAN+rVV10": {"on_each_member's_sign": {"agree": 11, "disagree": 0}, "on_each_pair's_order": {"agree": 49, "disagree": 0, "too_close_to_tell": 6}, "mean_difference": -0.137, "mean_absolute_difference_as_percent_of_the_mean_size": 5.1, "mean_absolute_difference_in_changes_between_members_as_percent_of_their_mean_size": 11.4}, "RPBE against r²SCAN+rVV10": {"on_each_member's_sign": {"agree": 11, "disagree": 0}, "on_each_pair's_order": {"agree": 51, "disagree": 0, "too_close_to_tell": 4}, "mean_difference": -0.42, "mean_absolute_difference_as_percent_of_the_mean_size": 15.3, "mean_absolute_difference_in_changes_between_members_as_percent_of_their_mean_size": 28.2}}}]}